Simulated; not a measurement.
{"formula": "SrCuIrO6", "space_group": "C2", "property": "infrared spectrum", "method": {"name": "r²SCAN, from the harmonic vibrations at Γ and the Born charges, with those charges from Berry phases, and with the electronic permittivity in HSE06", "program": "dft", "known_error": "In our tests of r²SCAN on 200 measured infrared and Raman lines of 41 crystals, half of the frequencies were within 1.6% and nine in ten within 7%, soft ones worst, but no intensity was compared with a measurement; none of those tests was on a magnet."}, "notes": ["In our tests HSE06's electronic permittivity was 5% below the measured one in MnO, and 7 to 25% below PBEsol+U's in four oxides.", "By symmetry, the optical modes are 11A + 13B, seen in both Raman and infrared spectra.", "Only a few kinds of bond are examined in naming a mode's motion, so it may also stretch others.", "The magnetic order has less symmetry than the atoms, and the modes are averaged over its domains, so any splitting that it causes is left out.", "The lines are at their harmonic, transverse frequencies. Stability away from Γ wasn't calculated. Intensities are areas, averaged over directions and for a mole of the formula as it's written. A relative one has the largest as 100. Brackets give the direction of the field that is absorbed. Only the main shares of the kinetic energy are given.", "The values leave out spin–orbit coupling.", "The remaining notes are on the crystal's structure and ground state.", "r²SCAN binds monovalent Cu in oxides too weakly against divalent Cu and the metal, by about 0.1 eV for each Cu atom in our test against measurement. So it makes Cu₂O unstable against CuO and Cu, though the real one is stable.", "The magnetic orders were compared without spin–orbit coupling, which is strong on Ir, and can change which is lowest.", "r²SCAN can choose the wrong magnetic order, or give one to a crystal that really has none."], "caution": "The crystal's structure or ground state is in some doubt; see the notes after the results.", "values": {"infrared_active_lines": 24, "strongest_line_cm-1": 602, "its_intensity_km_per_mol": 1282, "total_intensity_km_per_mol": 5670, "highest_polar_longitudinal_frequency_cm-1": 818, "lines": [{"frequency_cm-1": 105, "symmetry": "B (⊥ b)", "relative_intensity": 8, "raman_active": true, "kinetic_energy": "Sr 49%, O 41%"}, {"frequency_cm-1": 111, "symmetry": "A (∥ b)", "relative_intensity": 6, "raman_active": true, "kinetic_energy": "Sr 77%"}, {"frequency_cm-1": 124, "symmetry": "B (⊥ b)", "relative_intensity": 4, "raman_active": true, "kinetic_energy": "Sr 54%, Cu 24%, O 18%"}, {"frequency_cm-1": 149, "symmetry": "B (⊥ b)", "relative_intensity": 3, "raman_active": true, "kinetic_energy": "Cu 29%, O 29%, Sr 25%"}, {"frequency_cm-1": 183, "symmetry": "B (⊥ b)", "relative_intensity": 1, "raman_active": true, "kinetic_energy": "O 53%, Ir 18%, Cu 16%"}, {"frequency_cm-1": 210, "symmetry": "A (∥ b)", "relative_intensity": 0, "raman_active": true, "kinetic_energy": "O 99%"}, {"frequency_cm-1": 220, "symmetry": "B (⊥ b)", "relative_intensity": 10, "raman_active": true, "kinetic_energy": "O 59%, Cu 21%, Sr 17%"}, {"frequency_cm-1": 236, "symmetry": "A (∥ b)", "relative_intensity": 0, "raman_active": true, "kinetic_energy": "O 93%"}, {"frequency_cm-1": 242, "symmetry": "B (⊥ b)", "relative_intensity": 14, "raman_active": true, "kinetic_energy": "Cu 45%, O 42%"}, {"frequency_cm-1": 255, "symmetry": "A (∥ b)", "relative_intensity": 9, "raman_active": true, "kinetic_energy": "O 98%"}, {"frequency_cm-1": 291, "symmetry": "B (⊥ b)", "relative_intensity": 13, "raman_active": true, "kinetic_energy": "O 83%, Ir 16%"}, {"frequency_cm-1": 303, "symmetry": "A (∥ b)", "relative_intensity": 2, "raman_active": true, "kinetic_energy": "Cu 46%, Ir 31%, O 23%"}, {"frequency_cm-1": 342, "symmetry": "B (⊥ b)", "relative_intensity": 24, "raman_active": true, "kinetic_energy": "O 79%, Ir 18%"}, {"frequency_cm-1": 363, "symmetry": "A (∥ b)", "relative_intensity": 5, "raman_active": true, "kinetic_energy": "O 87%"}, {"frequency_cm-1": 490, "symmetry": "B (⊥ b)", "relative_intensity": 7, "raman_active": true, "kinetic_energy": "O 97%"}, {"frequency_cm-1": 525, "symmetry": "B (⊥ b)", "relative_intensity": 48, "raman_active": true, "kinetic_energy": "O 92%", "motion": "stretches Ir–O"}, {"frequency_cm-1": 537, "symmetry": "A (∥ b)", "relative_intensity": 23, "raman_active": true, "kinetic_energy": "O 99%", "motion": "stretches Ir–O"}, {"frequency_cm-1": 557, "symmetry": "B (⊥ b)", "relative_intensity": 77, "raman_active": true, "kinetic_energy": "O 96%", "motion": "stretches Ir–O"}, {"frequency_cm-1": 573, "symmetry": "A (∥ b)", "relative_intensity": 21, "raman_active": true, "kinetic_energy": "O 87%", "motion": "stretches Cu–O"}, {"frequency_cm-1": 602, "symmetry": "A (∥ b)", "relative_intensity": 100, "raman_active": true, "kinetic_energy": "O 91%", "motion": "stretches Ir–O"}, {"frequency_cm-1": 633, "symmetry": "B (⊥ b)", "relative_intensity": 11, "raman_active": true, "kinetic_energy": "O 79%, Cu 20%", "motion": "stretches Cu–O"}, {"frequency_cm-1": 658, "symmetry": "A (∥ b)", "relative_intensity": 0, "raman_active": true, "kinetic_energy": "O 94%", "motion": "stretches Cu–O"}, {"frequency_cm-1": 785, "symmetry": "B (⊥ b)", "relative_intensity": 43, "raman_active": true, "kinetic_energy": "O 89%", "motion": "stretches Ir–O"}, {"frequency_cm-1": 795, "symmetry": "A (∥ b)", "relative_intensity": 13, "raman_active": true, "kinetic_energy": "O 98%", "motion": "stretches Ir–O"}]}, "structure": {"cell": {"a": 5.431, "b": 8.54, "c": 5.273, "beta": 94.79}, "sites": [["Sr", "2a", 0, 0, 0], ["Cu", "2b", 0, 0.6964, 0.5], ["Ir", "2b", 0, 0.3525, 0.5], ["O", "4c", 0.123, 0.5351, 0.6957], ["O", "4c", 0.158, 0.2349, 0.7426], ["O", "4c", 0.1948, 0.8456, 0.673]], "relaxed_in": "r²SCAN", "starting_structure": "a calculated one from the Alexandria database"}, "ground_state": {"method": "r²SCAN", "program": "dft", "energy_above_hull_meV_per_atom": 83, "magnetic_order": "antiferromagnetic"}, "notes_on_the_results": {"notes": ["The Born charges, as means over directions and each element's atoms, are 2.99 for Sr, 2.15 for Cu, 5.12 for Ir and −1.71 for O. A line's dipole needn't follow from the mean Born charges, since their principal values run from 2.51 to 3.77 for Sr, from 0.41 to 3.48 for Cu, from 3.53 to 6.37 for Ir and from −3.50 to −0.50 for O.", "The remaining notes are on the crystal's structure and ground state.", "Without a U, the gap in r²SCAN of a compound with moments on an open d shell can be several times too narrow."]}, "run_times": {"this_property": ["r²SCAN finite-difference Γ-point phonons with their ground state (18 atoms, 168 k-points, spin-polarised): 55 min on 16 vCPUs (Intel Xeon).", "r²SCAN single point with Berry-phase polarisation, 55 runs (18 atoms, 240 k-points, spin-polarised): 27 s to 3.2 min each on 16 vCPUs, summing to 74 min.", "HSE06 single point (18 atoms, 40 k-points, spin-polarised): 3.3 min on 16 vCPUs (Intel Xeon).", "HSE06 DFPT permittivity and Born charges with their ground state (18 atoms, 40 k-points, further k-points of its own for the field's response, spin-polarised): 14 min on 32 vCPUs (Intel Xeon).", "Together these used 43 vCPU-hours."]}}